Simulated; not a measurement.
{"formula": "ZrCu2Zn20", "space_group": "Fd-3m", "property": "relaxed structure and formation energy", "method": {"name": "r²SCAN", "program": "dft", "known_error": "On alloys and other crystals with few anions or none in our tests, it missed measured formation enthalpies by 0.05 eV per atom and volumes by 1.5% on average. Its competing phases and elements may have used any of our builds. Put on one zero, their energies agreed within 0.13 meV per atom in nine of ten, but about one magnetic run in fifty ended in another state."}, "notes": ["A learned potential took the relaxation's first steps, and DFT finished it. No distortion of lower symmetry was looked for, except any that an order of spins or orbitals brings, so the crystal may be unstable against one.", "The hull is built from a list of measured and predicted phases of these elements, in the same method. Most of those were relaxed by a learned potential and then loosely by DFT, which in a few left the potential's cell as it was.", "In our tests the cohesive energies of 22 transition metals missed by 0.4 eV per atom on average, and a compound carries its elements' errors in proportion.", "The states at the Fermi level are averaged over about 0.1 eV.", "A label such as Zn1 counts that element's sites, in the structure's order.", "The formation energy is relative to ω-Zr (lower in r²SCAN than its usual form), fcc Cu and hcp Zn.", "Our list of phases has no other structure of this formula, so none was compared."], "values": {"formation_energy_eV_per_atom": -0.129, "energy_above_hull_meV_per_atom": 0, "cohesive_energy_eV_per_atom": 1.99, "band_gap_eV": 0.0, "states_at_fermi_level_per_eV_per_atom": 0.3, "unenhanced_sommerfeld_coefficient_mJ_per_K2_per_mol_of_atoms": 0.71, "density_g_per_cm3": 7.73, "volume_Å3_per_atom": 14.26, "magnetic_order": "none", "dimensions_of_bonding": 3, "is_polar": false, "nearest_neighbours_Å": {"Cu–Zn": 2.44, "Zn–Zn": 2.51, "Zr–Zn": 2.99}, "neighbours": {"Zr": "16 Zn at 2.99 Å", "Cu": "12 Zn (6 at 2.44 and 6 at 2.73 Å) [icosahedron]", "Zn1": "12 Zn at 2.91 Å and 2 Zr at 2.99 Å", "Zn2": "2 Cu at 2.44 Å and 10 Zn (2 at 2.61, 4 at 2.68 and 4 at 2.75 Å)", "Zn3": "10 Zn at 2.51 to 2.91 Å, 1 Cu at 2.73 Å and 1 Zr at 2.99 Å"}, "lowest_mixture_of_other_formulas": [{"formula": "CuZn7", "space_group": "P-6m2", "share_of_atoms": 0.435, "formation_energy_eV_per_atom": -0.048, "structure_is_from": "Alexandria"}, {"formula": "ZrCuZn11", "space_group": "C2/m", "share_of_atoms": 0.424, "formation_energy_eV_per_atom": -0.177, "structure_is_from": "Alexandria"}, {"formula": "ZrZn12", "space_group": "I4/mmm", "share_of_atoms": 0.141, "formation_energy_eV_per_atom": -0.151, "structure_is_from": "Alexandria"}], "energy_above_that_mixture_meV_per_atom": -12}, "structure": {"origin_choice": 2, "cell": {"a": 13.791}, "sites": [["Zr", "8a", 0.125, 0.125, 0.125], ["Cu", "16d", 0.5, 0.5, 0.5], ["Zn", "16c", 0, 0, 0], ["Zn", "48f", 0.4874, 0.125, 0.125], ["Zn", "96g", 0.0607, 0.0607, 0.3216]], "relaxed_in": "r²SCAN", "before_relaxation": {"source": "a calculated one from the Materials Project", "space_group": "Fd-3m", "origin_choice": 2, "cell": {"a": 14.041}, "sites": [["Zr", "8a", 0.125, 0.125, 0.125], ["Cu", "16d", 0.5, 0.5, 0.5], ["Zn", "16c", 0, 0, 0], ["Zn", "48f", 0.485, 0.125, 0.125], ["Zn", "96g", 0.0607, 0.0607, 0.3206]]}}, "notes_on_the_results": {"notes": ["The relaxed crystal is itself among the listed phases, one from the Materials Project, and the Materials Project or the COD lists a sample in its space group.", "No lower state came from starting with parallel or opposed spins."]}, "run_times": {"relaxation_and_ground_state": ["The learned potential PET-MAD, first guess at the structure, which DFT may not use (46 atoms): 12 s on 4 vCPUs (AMD EPYC).", "r²SCAN single point (46 atoms, 16 k-points, spin-polarised): 24 s on 4 vCPUs (AMD EPYC).", "r²SCAN single point, 7 runs: from 10 s (46 atoms, 4×4×4 k-mesh, light settings) to 65 s (92 atoms, 32 k-points, spin-polarised, light settings) on 16 vCPUs (AMD EPYC), summing to 2.9 min.", "r²SCAN relaxation (46 atoms, 4×4×4 k-mesh, 4 steps): 20 s on 16 vCPUs (AMD EPYC).", "r²SCAN single point with band energies (46 atoms, 4×4×4 k-mesh, bands at 32 k-points): 27 s on 16 vCPUs (AMD EPYC).", "Together these used 61 vCPU-minutes."]}}